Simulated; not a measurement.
{"formula": "FeHf(SO4)3", "space_group": "Cc", "property": "refractive index and optical absorption", "method": {"name": "r²SCAN+U by independent particles, moved to HSE06's gap, without excitons, local fields, phonons or spin–orbit coupling", "program": "dft", "known_error": "We have no test on magnets, and in our tests on 54 other crystals with direct gaps over 1.2 eV, it missed the refractive index measured below the gap by 3% on average."}, "notes": ["In a magnet one shift for all transitions is crude, and those within an ion's own shell, which colour many such crystals, are missing.", "Spin–orbit coupling, which is left out, narrows the band gap by an estimated 0.06 eV, and may move the onsets by as much.", "The onsets share the error of HSE06's gap. In our tests on 44 magnetic insulators of 3d metals, HSE06 missed the measured gap, mostly an edge of absorption, by 0.7 eV on average, and was usually too wide.", "Coordinates of k are in the reciprocal axes of the conventional cell.", "The remaining notes are on the crystal's structure and ground state.", "In our tests on oxides, the gap in r²SCAN with a U missed measured ones by 0.5 eV on average, and was about as often too wide as too narrow.", "r²SCAN+U can choose the wrong magnetic order, or give one to a crystal that really has none.", "With a U, an order of the d orbitals can distort a crystal far more than it really does."], "caution": "Some of these results are doubtful; see the notes after them.", "values": {"refractive_index_at_long_wavelengths": 1.63, "electronic_permittivity": 2.65, "refractive_index_at_589_nm": 1.65, "birefringence_at_long_wavelengths": 0.002, "birefringence_at_589_nm": 0.002, "abbe_number": 47, "onset_of_direct_absorption_at_1_per_μm_eV": 3.92, "onset_above_band_gap_eV": 0.06, "onset_of_direct_absorption_at_10_per_μm_eV": 6.37, "direct_absorption_at_589_nm_per_μm": 0, "efficiency_of_an_ideal_solar_cell_0.5_μm_thick_by_direct_absorption_percent": 0.1}, "structure": {"cell": {"a": 15.127, "b": 8.747, "c": 9.151, "beta": 124.34}, "sites": [["Fe", "4a", 0, 0.2479, 0], ["Hf", "4a", 0.2153, 0.2493, 0.6226], ["S", "4a", 0.1051, 0.034, 0.805], ["S", "4a", 0.2533, 0.3986, 0.3161], ["S", "4a", 0.461, 0.0982, 0.7974], ["O", "4a", 0.024, 0.0568, 0.1564], ["O", "4a", 0.0599, 0.142, 0.8639], ["O", "4a", 0.06, 0.3222, 0.4435], ["O", "4a", 0.1573, 0.3235, 0.1753], ["O", "4a", 0.1704, 0.1181, 0.7542], ["O", "4a", 0.1842, 0.0687, 0.4541], ["O", "4a", 0.2429, 0.4317, 0.7846], ["O", "4a", 0.2646, 0.3777, 0.4887], ["O", "4a", 0.3479, 0.3454, 0.3284], ["O", "4a", 0.3705, 0.1743, 0.7933], ["O", "4a", 0.4467, 0.1211, 0.6286], ["O", "4a", 0.4652, 0.0621, 0.3382]], "relaxed_in": "r²SCAN+U (U = 2.5 eV on Fe)", "starting_structure": "a guess, made by putting other elements into another crystal's structure, and relaxing or resizing it with learned potentials"}, "ground_state": {"method": "r²SCAN+U", "program": "dft", "energy_above_hull_meV_per_atom": 0, "magnetic_order": "antiferromagnetic"}, "notes_on_the_results": {"notes": ["Every transition is moved up by 0.66 eV, which makes the least direct gap 3.86 eV, as in HSE06. That is also its band gap.", "The transition across r²SCAN+U's least direct gap, at the zone-boundary point k = (0.5, 0.5, −0.5), is forbidden or nearly so: its Kane energy 2|p|²/m is under 0.01 eV. The first transition at that point whose mean Kane energy is 1 eV or more lies 2.90 eV higher.", "Some polarisation reaches 1 per μm at 3.91 eV, but from 4.30 to 5.71 eV none does, and only at 5.77 eV do they all. The first polarisation lies at 12° from c and the last at 51° from a, 62° apart. In between, the strongest absorption falls back to 0.00 per μm, at 4.63 eV.", "Up to 11 eV, the mean ε₂, smoothed by 0.1 eV, has a peak of 2.8 at 6.9 eV.", "A weaker band lies below the main absorption, and the onset at 1 per μm may be either's.", "The remaining notes are on the crystal's structure and ground state.", "The crystal's relaxation began in space group R3c with 34 atoms in the primitive cell, and didn't keep that symmetry."]}, "run_times": {"this_property": ["HSE06 single point with band energies (34 atoms, 16 k-points, bands at 7 k-points, spin-polarised): 3.6 min on 16 vCPUs (AMD EPYC).", "r²SCAN+U single point with independent-particle optics (34 atoms, 72 k-points, 36-point k-mesh for the optics, 257 bands, k·p interpolation between the k-points, spin-polarised): 4.0 min on 16 vCPUs (AMD EPYC).", "r²SCAN+U single point with independent-particle optics (34 atoms, 72 k-points, 1 k-point for the optics, 75 empty bands, spin-polarised): 4.5 min on 16 vCPUs (AMD EPYC).", "Together these used 3.2 vCPU-hours."]}}